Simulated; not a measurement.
{"formula": "AgRhTeO6", "space_group": "P-31c", "property": "electronic permittivity and Born charges", "method": {"name": "HSE06 perturbation theory, with the ions held, on the structure from r²SCAN", "program": "dft", "known_error": "In our tests of HSE06 on 15 magnetic insulators, beside four in which it gave no value or didn't finish, the electronic permittivity was typically 6% from the measured one, and no crystal's mean error was much over 10%, except in two compounds of Eu, whose values were 20 and 51% too high, but no tested crystal had a moment on a 4d or 5d metal."}, "notes": ["HSE06, or a U, can also open a gap in a crystal that is really a metal, and an insulator's response then doesn't apply to it.", "The remaining notes are on the crystal's structure and ground state.", "Without a U, r²SCAN can turn an insulating oxide or halide with moments into a metal.", "The magnetic orders were compared without spin–orbit coupling, which is strong on Rh, and can change which is lowest.", "r²SCAN can give a metal moments that are too large, or that the real one lacks, and can choose the wrong order."], "caution": "Some of these results are doubtful; see the notes after them.", "structure": {"cell": {"a": 5.178, "c": 9.551}, "sites": [["Ag", "2b", 0, 0, 0], ["Rh", "2c", "1/3", "2/3", 0.25], ["Te", "2d", "2/3", "1/3", 0.25], ["O", "12i", 0.0029, 0.372, 0.6371]], "relaxed_in": "r²SCAN", "starting_structure": "a calculated one from the Alexandria database"}, "values": {"electronic_permittivity": null, "refractive_index": null, "principal_refractive_indices": null, "birefringence": null, "reflectance_below_the_gap": null, "electronic_polarisability_Å3_per_formula_unit": null, "electronic_permittivity_tensor": null, "born_charges_e": null}, "ground_state": {"method": "r²SCAN", "program": "dft", "energy_above_hull_meV_per_atom": 40, "magnetic_order": "antiferromagnetic"}, "notes_on_the_results": {"notes": ["No permittivity is given. In HSE06 the crystal doesn't keep its magnetic order.", "The crystal has no gap in r²SCAN, and a separate run found one of 0.36 eV in HSE06. That gap is without spin–orbit coupling, which could narrow or close it.", "The remaining notes are on the crystal's structure and ground state.", "A distortion to a lower symmetry strains the crystal by up to 2.1% and shifts atoms by up to 0.05 Å, which is averaged out in the structure that is given."]}, "run_times": {"this_property": ["HSE06 single point (18 atoms, 45 k-points, spin-polarised): 1.7 min on 16 vCPUs (AMD EPYC)."]}}